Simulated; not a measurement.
{"title": "Diffusion of Li through Ni₂Al₃, by Ni vacancies", "series": ["Guests in Ni₂Al₃, on the Ni site", "Li in intermetallic compounds, on a host atom's site"], "method": "Plane-wave PAW DFT in our DFT code, in a neutral periodic cell of the ideal crystal, of fixed size, at 0 K, with no zero-point energy or spin–orbit coupling. The learned potential PET-MAD-S 1.6 proposed starting structures, and gives none of the values. r²SCAN relaxed them with quicker settings: a 2×2×2 k-mesh, a smearing of 0.2 eV, coarser grids, larger cores for a host's late metals, and plane waves that fade out around 390 eV. r²SCAN's energies are single points at those structures, on a 6×6×6 mesh (interpolated from a coarser one) with that cutoff at 510 eV and a search for lower electronic and magnetic states, and are extrapolated from a smearing of 0.1 eV to none. PBEsol, RPBE and optB86b-vdW gave single points on the coarse mesh, with spin only where r²SCAN has moments and with those structures stretched to each one's own lattice, and take r²SCAN's correction for the mesh.", "search": "The potential found 36 forms and tried 122 paths between them. r²SCAN then made 20 relaxations, screened the saddles that could matter by single points, and made 10 climbing-image elastic bands, from bent starts. No saddle's vibrations were calculated. The search allows one vacancy, within 5.8 Å of the guest, and at most one host atom on a wrong site, so it leaves out clusters of vacancies. This is diffusion through the perfect lattice, while in a real film grain boundaries are often much faster.", "definitions": "The migration barrier is the highest saddle of the lowest path found on which the guest can travel without end, over the defect's lowest form. The pair has to travel as a whole, so the vacancy must also get round the guest, or leave it and come back. A binding energy is positive where the two attract. The activation energies are the highest saddle over the lone guest on its site, with and without the cost of making the vacancy, and hold at low temperature while few guests are paired. But where a vacancy costs less than the binding energy, most guests on these sites are paired in equilibrium, so the one with equilibrium vacancies counts from the pair, and equals the migration barrier. Clusters aren't allowed for. A guest that prefers another sort of site has to pay that difference too. A removed host atom goes to a reservoir at either of two limits. Each is where the host meets that pure element (face-centred cubic Ni; face-centred cubic Al) or, if that comes first, where the other element's vacancies cost nothing. Each method has its own limits, which are named as in r²SCAN. These are outer bounds, which ignore antisites, the host's other compounds and any that the guest would form. A relaxation volume is by how much the defect would swell the crystal at a fixed shape (which the bulk modulus also assumes), and directions are on the conventional cell's three axes.", "known_errors": "Against measurements, the main method's activation energies with equilibrium vacancies, taken at a pure element's chemical potential or midway between the two and not at these records' narrower limits, were 51% off on average (2.25 eV, and at worst 101% too high, for Mo in MoSi₂) for 10 cases in TiC, ZrC, NbC, NiAl, MoSi₂, TiSi₂, CoSi₂ and TiN, and 9 were too high. That misses our mark for the values. The other functionals erred alike. The cell's size and the search's limits explain a part. The rest, which wasn't tested, is probably that real samples are off stoichiometry, and diffuse by clusters of defects or along boundaries. So diffusion in a real film may be many decades faster. The barrier wasn't checked apart from the other terms. In tests, a final mesh 1.6 times as dense moved 9 barriers by 0.01 eV on average (0.4% of their size, and 0.03 eV at most), and 21 vacancies' formation energies by 0.03 eV on average (1.4% of their size, and 0.13 eV at most). Cells of twice the size moved 14 barriers by 0.09 eV on average (3.0% of their size, and 0.39 eV at most), and 12 vacancies' formation energies by 0.07 eV on average (2.3% of their size, and 0.29 eV at most). VASP in our DFT code's place moved 7 barriers by 0.01 eV on average (0.3% of their size, and 0.02 eV at most), and 4 vacancies' formation energies by 0.01 eV on average (0.3% of their size, and 0.02 eV at most). The search can miss a lower path or form. Of 53 routes that a test searched again, twice as hard and with other potentials, 4 ended with a saddle or a resting form over 0.1 eV lower, and 2 with one that much higher, by up to 23% of the barrier. Binding energies are less sure in proportion. The denser mesh moved 7 of them by 0.03 eV on average (9% of their size, and 0.06 eV at most), and the larger cells moved 10 by 0.04 eV (10%, and 0.14 eV at most).", "doubts": ["Some of these results are doubtful; see the notes after them."], "host": {"name": "Ni₂Al₃", "structure": "Ni₂Al₃ type", "space_group": "P-3m1 (164)", "r²SCAN lattice constants, Å": [4.005, 4.005, 4.869], "r²SCAN bulk modulus, GPa": 145, "supercell": "90 sites, at least 11.96 Å from their images", "formation energy, eV per atom": {"r²SCAN": -0.64, "PBEsol": -0.62, "RPBE": -0.6, "optB86b-vdW": -0.62}, "r²SCAN mean Bader charges, e": {"Ni": -2.75, "Al": 1.83}, "r²SCAN chemical potentials, in eV from the pure elements'": {"Ni-rich": {"Ni": 0.0, "Al": -1.06}, "Al-rich": {"Ni": -1.6, "Al": 0.0}}}, "values": {"migration barrier, eV": {"r²SCAN": 2.67, "PBEsol": 2.5, "RPBE": 2.31, "optB86b-vdW": 2.4}, "vacancy's formation energy, eV": {"against pure Ni": {"r²SCAN": 2.1, "PBEsol": 2.05, "RPBE": 1.93, "optB86b-vdW": 1.96}, "Ni-rich": {"r²SCAN": 2.1, "PBEsol": 2.05, "RPBE": 1.93, "optB86b-vdW": 1.96}, "Al-rich": {"r²SCAN": 0.5, "PBEsol": 0.5, "RPBE": 0.44, "optB86b-vdW": 0.42}}, "activation energy with equilibrium vacancies, eV": {"Ni-rich": {"r²SCAN": 4.71, "PBEsol": 4.49, "RPBE": 4.17, "optB86b-vdW": 4.29}, "Al-rich": {"r²SCAN": 3.11, "PBEsol": 2.93, "RPBE": 2.68, "optB86b-vdW": 2.75}}, "binding energy of the lowest pair, eV": {"r²SCAN": 0.06, "PBEsol": 0.06, "RPBE": 0.06, "optB86b-vdW": 0.07}, "activation energy at a fixed concentration of vacancies, eV": {"r²SCAN": 2.61, "PBEsol": 2.44, "RPBE": 2.24, "optB86b-vdW": 2.33}, "r²SCAN binding energy of a pair 5.77 Å apart, partly with the quicker settings, eV": -0.01, "the path's highest hop that moves the guest": {"in which": "the guest moves 2.98 Å", "its top over the lowest pair, eV": {"r²SCAN": 1.45, "PBEsol": 1.4, "RPBE": 1.31, "optB86b-vdW": 1.38}}, "directions": "That barrier is for travel in all three dimensions.", "agreement": "r²SCAN, PBEsol, RPBE and optB86b-vdW put the migration barrier from 2.31 to 2.67 eV, a spread of 13% of r²SCAN's value."}, "rates": {"about": "Each is log₁₀ of a rate in s⁻¹, as ν exp(−E/kT) with that functional's energy. ν is 5 THz, the frequency in a sine-shaped well of the limiting hop's r²SCAN height, length and mass. That leaves out the entropy and the number of equivalent hops, which can add two or more decades, and an error of 0.1 eV is 0.75 decades at 400 °C.", "one pair's passages over the highest saddle": {"100 °C": {"r²SCAN": -23.3, "PBEsol": -21.0, "RPBE": -18.4, "optB86b-vdW": -19.7}, "400 °C": {"r²SCAN": -7.3, "PBEsol": -6.0, "RPBE": -4.6, "optB86b-vdW": -5.3}, "800 °C": {"r²SCAN": 0.2, "PBEsol": 1.0, "RPBE": 1.9, "optB86b-vdW": 1.4}}}, "the lowest form, in r²SCAN": {"form": "The guest is on a site of Ni, 0.04 Å from its centre. Empty site: Ni (4.2 Å from the guest).", "guest's nearest atoms' distances, Å": {"Al": [2.42, 2.48, 2.48, 2.49, 2.53, 2.59, 2.64, 2.64], "Ni": [2.67, 2.67, 2.68]}, "guest's Bader charge, e": 0.8, "guest's Bader volume, Å³": 2.8, "guest's moment, μB": 0.0, "relaxation volume, Å³": 2.2, "atoms around the guest (x y z from it, Å)": "Al -0.01 0.01 -2.42; Al 2.03 1.18 -0.79; Al -0.01 -2.35 -0.79; Al -2.05 1.18 -0.78; Al 0.00 0.00 2.53; Al 2.04 -1.18 1.06; Al -2.10 -1.20 1.06; Al -0.01 2.42 1.06; Ni -2.00 -1.14 -1.37; Ni -0.01 2.30 -1.37; Ni 1.99 -1.15 -1.38"}, "the highest saddle, in r²SCAN": {"on a hop in which": "an atom of Ni moves 2.92 Å", "guest's nearest atoms' distances, Å": {"Al": [2.42, 2.48, 2.5, 2.5, 2.52, 2.54, 2.65, 2.68], "Ni": [2.65, 2.66, 2.7]}, "guest's moment, μB": 0.0, "relaxation volume, Å³": 5.5, "atoms around the guest (x y z from it, Å)": "Al 0.02 -0.03 -2.42; Al -2.02 1.22 -0.77; Al 0.03 -2.39 -0.75; Al 2.08 1.14 -0.78; Al 0.03 -0.08 2.52; Al 0.03 2.32 1.03; Al -2.07 -1.26 1.06; Ni 0.04 2.26 -1.38; Ni -1.97 -1.17 -1.35; Al 2.12 -1.25 1.05; Ni 2.01 -1.18 -1.36"}, "path": {"about": "Energies here are r²SCAN's with the quicker settings, over form A, which is the lowest with the final ones. These hops can be repeated without end, and each round advances the guest by 2.0 Å along [1 0 0] on average.", "forms": {"A": {"energy, eV": 0.0, "form": "The guest is on a site of Ni, 0.04 Å from its centre. Empty site: Ni (4.2 Å from the guest)."}, "B": {"energy, eV": 0.11, "form": "The guest lies off the sites, 2.36 Å from the nearest. Empty sites: Ni (2.9 Å from the guest), Ni (2.9 Å from the guest)."}, "C": {"energy, eV": 0.83, "form": "The guest is on a site of Ni, 0.05 Å from its centre. Empty or shared sites: Ni (4.0 Å from the guest), Ni (4.2 Å from the guest). An atom of Ni (5.0 Å from the guest) lies off the sites, 2.45 Å from an atom of Al."}, "D": {"energy, eV": 0.06, "form": "The guest is on a site of Ni, 0.07 Å from its centre. Empty site: Ni (4.0 Å from the guest)."}, "E": {"energy, eV": 0.27, "form": "The guest lies off the sites, 2.33 Å from the nearest. Empty sites: Ni (3.0 Å from the guest), Ni (3.0 Å from the guest)."}}, "hops": [{"from": "A", "to": "B", "in which": "the guest moves 2.95 Å", "top, eV": 1.17}, {"from": "B", "to": "A", "in which": "the guest moves 2.95 Å", "top, eV": 1.17}, {"from": "A", "to": "C", "in which": "an atom of Ni moves 2.92 Å", "top, eV": 2.64}, {"from": "C", "to": "D", "in which": "an atom of Ni moves 2.92 Å", "top, eV": 2.64}, {"from": "D", "to": "E", "in which": "the guest moves 2.98 Å", "top, eV": 1.44}, {"from": "E", "to": "D", "in which": "the guest moves 2.98 Å", "top, eV": 1.44}, {"from": "D", "to": "C", "in which": "an atom of Ni moves 2.92 Å", "top, eV": 2.64}, {"from": "C", "to": "A", "in which": "an atom of Ni moves 2.92 Å", "top, eV": 2.64}]}, "notes_on_the_results": {"doubts": ["With the highest saddle the whole cell distorts (its far half by 0.12 Å), so that energy may depend much on the cell's size."]}, "run_times": ["r²SCAN relaxation of the perfect supercell, in our DFT code (90 atoms): 26 s on 16 vCPUs (AMD EPYC).", "r²SCAN single points at the full cutoff, on the fine mesh with a search for lower electronic states, and on the coarse mesh, in our DFT code, 11 runs (89 to 90 atoms): 23 to 42 s each on one H100.", "single points in PBEsol, RPBE, optB86b-vdW, in our DFT code, 4 runs (89 to 90 atoms): 9 to 32 s each on one H100.", "relaxations of a reference crystal or molecule in each functional, in our DFT code, 8 runs (1 to 5 atoms): 4 to 34 s each on 8 vCPUs (AMD EPYC, Intel Xeon).", "a search for forms and paths with the learned potential PET-MAD-S 1.6, which only proposes structures (89 atoms): 1,635 s on 8 vCPUs (AMD EPYC).", "a stretch of the search for the lowest path, which is many r²SCAN relaxations and elastic bands, in our DFT code (89 atoms): 235 s on one H100.", "a search for single sites' forms with the learned potential PET-MAD-S 1.6, which only proposes structures, 2 runs (89 to 90 atoms): 61 to 301 s each on 4 vCPUs (AMD EPYC).", "r²SCAN relaxations of one site, in our DFT code, 2 runs (89 to 90 atoms): 43 to 50 s each on 8 vCPUs (AMD EPYC, Intel Xeon 6975P-C)."]}